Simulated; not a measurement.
{"material": "amorphous SiO₂/largely crystalline HfO₂ with an oxide layer of 50% B and 50% Lu", "family": "dipole layers between amorphous silica and largely crystalline hafnia", "design": {"dopant": "B", "codopant": "Lu", "share": 50}, "added_cations_1e14_per_cm2": {"B": 3.63, "Lu": 3.63}, "method": "Learned potentials made this structure. NEP89 quenched the two films, and PET-MAD relaxed them, and then, with every mass set to 25 u, melted the middle of the stack at 5000 K, held it at 3200 K for 4.5 ps, cooled it to 1400 K in 9 ps and then to 100 K, and relaxed it. r²SCAN at 500 eV (PAW, Γ point, dipole correction) then relaxed it for up to 12 steps, towards 0.12 eV/Å. Atoms tagged 0 stayed where the potentials put them, and those tagged 2 moved as one body. The undoped stacks' and crystalline oxides' values were calculated beforehand in the DFT code, with the same PAW files. A threshold shift is the vacuum step of a blank, which is the same stack with a layer of HfO₂, less this stack's.", "check_against_measurements": "This method missed its check: for six elements, differences between mean shifts were 0.32 V off, where 0.25 was allowed and predicting no change gives 0.44. That supports a large change's direction, and not its size. The other quantities are unchecked. No measured shift was compared for B. No measured shift was compared for Lu.", "limits": "There is no silicon channel, gate metal or fixed charge, and the layer was put at the interface by hand. The potentials have no explicit long-range electrostatics. PET-MAD's energies favour large dipoles more than r²SCAN's do, so it probably exaggerates differences between layers. The slab's free faces can set its gap. The melt's height is fixed by an assumed volume for each oxide, which the added thickness mostly repeats.", "note": "This is one small glass. Its step scatters from glass to glass by 0.6 to 1.2 V, depending on the layer, so only the mean of many is a prediction. A state's shares are as the DFT code divides it among the atoms, and another division would give other shares.", "zero_of_the_shifts": "The blank only adds HfO₂ to HfO₂, which should shift nothing, yet its vacuum step lies 0.26 ± 0.05 V from that of the stack with no layer, for an unknown cause. So the zero of these shifts is unsure by about that much, and those from the blank were mostly more negative than the measured ones. This layer's mean shift is negative from the blank and positive from the stack with no layer, so the calculation doesn't show which way it moves a threshold.", "threshold_shift_of_all_cells_V": {"mean": -0.141, "standard_error": 0.079, "cells": 125, "mean_from_the_stack_with_no_layer": 0.133}, "r2SCAN": {"vacuum_step_hafnia_less_silica_eV": -1.594, "slab_gap_eV": 4.022, "highest_filled_state_shares": {"O": 0.94, "Si": 0.0, "Hf": 0.03, "Lu": 0.01, "B": 0.02}, "lowest_empty_state_shares": {"O": 0.41, "Si": 0.0, "Hf": 0.59, "Lu": 0.0, "B": 0.0}, "threshold_shift_V": 0.069, "largest_force_left_eV_per_angstrom": 0.085, "dopants": {"B": {"effective_coordination_number": 3.23, "oxygen_bond_angstrom": 1.402, "share_of_its_oxygens_on_Si": 0.17, "share_of_its_oxygens_on_Hf": 0.5}, "Lu": {"effective_coordination_number": 5.35, "oxygen_bond_angstrom": 2.223, "share_of_its_oxygens_on_Si": 0.33, "share_of_its_oxygens_on_Hf": 0.52}}, "Si_O_Si_bridges": 46, "oxygens_on_one_Si": 5, "O_O_bonds": 0}, "structure_from_the_learned_potentials": {"cell_angstrom": [10.5, 10.5, 29.0], "elements": "O Si Si O O O Si O O O O Si O Si Si O Si Si O O O Si Si O O O O O O O O O Si O O O Si Si O O O Si O O O O Si O Si O Si O O O O Si O O Si Si O O Si Si O O Si O Si O O O Hf O O Hf O O Hf O O O Hf Hf Hf O O Hf O O Hf O O Hf O O O Hf O O O O O O Hf Hf O O O O O O O O O O O Hf Hf O O O O O O Hf Hf O O Hf O O Hf Hf Hf O O O O Hf O Hf Hf Hf Lu O Lu B O Lu B B O O O O Lu O B O O O O O", "tags": "11011110011110101111101110110111100101000000001100000110011111001001000012212211222112212211122211111112211121121222122111212212221122222111122111111111111111111111", "positions_angstrom": [[1.52, 2.616, 9.756], [2.009, 8.376, 9.436], [0.545, 3.571, 8.9], [0.213, 2.535, 12.074], [10.175, 4.364, 9.98], [8.882, 4.529, 12.092], [1.971, 5.281, 12.795], [4.433, 6.752, 5.313], [5.133, 9.379, 5.809], [7.194, 9.481, 9.604], [4.84, 5.447, 9.542], [8.727, 4.889, 10.494], [10.339, 3.082, 16.284], [8.955, 9.348, 6.95], [3.287, 7.917, 12.789], [5.259, 4.156, 5.369], [0.576, 7.752, 12.131], [9.462, 10.001, 12.444], [0.264, 0.063, 13.148], [7.29, 4.277, 9.954], [3.849, 7.094, 16.34], [8.358, 6.497, 8.203], [3.57, 10.461, 10.981], [2.637, 5.477, 14.422], [2.432, 3.906, 11.969], [4.256, 7.725, 7.751], [8.756, 6.406, 9.805], [0.683, 6.155, 12.203], [6.817, 6.023, 8.127], [0.709, 4.347, 13.764], [9.63, 8.34, 12.47], [4.318, 7.66, 14.04], [6.165, 0.274, 9.412], [9.848, 2.943, 7.926], [9.446, 10.3, 8.164], [3.819, 9.258, 12.075], [4.066, 5.213, 5.747], [1.709, 2.537, 11.388], [5.896, 3.523, 7.78], [5.955, 1.586, 5.854], [10.474, 4.151, 5.636], [6.244, 3.152, 6.234], [1.408, 8.662, 7.987], [2.59, 8.597, 5.746], [10.284, 9.016, 6.024], [8.441, 7.936, 7.524], [3.99, 6.28, 14.957], [9.368, 10.485, 10.878], [6.064, 0.06, 6.468], [7.864, 3.404, 6.047], [1.165, 8.214, 6.454], [2.559, 4.74, 5.3], [1.379, 4.453, 7.803], [7.47, 1.304, 9.416], [2.662, 1.199, 11.559], [1.242, 4.994, 6.251], [0.971, 6.608, 6.282], [2.629, 6.857, 9.419], [9.927, 3.636, 13.01], [8.518, 0.012, 9.524], [5.033, 0.514, 10.539], [5.114, 5.164, 14.922], [9.262, 3.897, 6.711], [3.867, 6.323, 8.54], [2.944, 9.674, 9.716], [5.434, 0.229, 7.967], [4.122, 8.143, 6.152], [0.987, 8.333, 10.68], [6.134, 4.733, 8.841], [9.126, 5.378, 7.353], [7.634, 10.082, 6.31], [3.843, 5.244, 7.346], [3.848, 2.263, 18.224], [5.558, 7.668, 21.884], [5.557, 10.391, 21.69], [0.434, 1.943, 18.018], [9.058, 7.667, 21.882], [7.31, 5.181, 23.645], [0.437, 7.56, 18.186], [7.446, 3.809, 19.486], [9.06, 10.39, 21.691], [0.307, 2.74, 23.695], [9.058, 3.888, 23.272], [9.075, 5.092, 19.632], [7.155, 2.27, 18.217], [3.807, 5.182, 23.645], [9.056, 2.416, 21.882], [3.782, 7.469, 18.401], [3.807, 7.99, 23.697], [7.307, 2.74, 23.7], [9.012, 10.292, 19.534], [0.358, 1.008, 19.958], [7.306, 6.31, 20.038], [9.059, 9.137, 23.274], [0.308, 7.989, 23.697], [0.308, 10.432, 23.648], [0.186, 8.996, 19.605], [1.924, 4.767, 19.488], [3.799, 2.2, 16.089], [5.431, 8.779, 17.929], [5.644, 6.179, 18.143], [7.317, 9.066, 19.724], [2.189, 8.676, 18.092], [0.307, 5.182, 23.645], [2.058, 3.887, 23.272], [7.318, 7.64, 18.189], [3.852, 8.971, 19.897], [8.766, 9.204, 17.705], [7.308, 10.43, 23.647], [3.868, 1.036, 20.022], [3.464, 10.301, 15.459], [9.059, 5.141, 21.688], [3.752, 3.735, 19.673], [2.058, 10.39, 21.69], [5.558, 5.142, 21.689], [5.558, 2.416, 21.885], [7.22, 1.088, 20.025], [5.558, 3.888, 23.272], [7.307, 6.552, 22.172], [3.136, 6.431, 12.172], [9.062, 6.408, 18.086], [0.33, 6.217, 20.053], [2.058, 2.416, 21.882], [2.252, 0.953, 18.113], [3.808, 2.74, 23.698], [3.807, 1.301, 22.173], [5.537, 4.858, 19.609], [7.308, 7.989, 23.699], [2.057, 5.141, 21.689], [2.058, 9.137, 23.273], [5.543, 3.615, 17.834], [0.126, 0.162, 16.904], [0.307, 6.552, 22.171], [5.559, 9.138, 23.274], [0.306, 1.301, 22.172], [2.057, 7.668, 21.881], [3.808, 10.431, 23.648], [1.92, 1.507, 14.95], [3.822, 6.222, 20.018], [2.088, 10.082, 19.587], [1.977, 6.162, 18.076], [7.307, 1.302, 22.174], [3.807, 6.552, 22.171], [5.531, 10.146, 19.592], [5.277, 8.982, 15.759], [9.165, 9.836, 15.29], [6.507, 5.136, 16.368], [3.154, 1.132, 15.498], [0.084, 3.735, 19.268], [1.076, 9.966, 14.938], [9.107, 3.18, 15.665], [7.986, 10.124, 14.627], [2.082, 3.437, 17.727], [6.928, 7.262, 16.248], [6.806, 10.206, 15.247], [8.085, 10.314, 13.251], [1.899, 3.559, 15.537], [8.95, 1.433, 18.24], [9.689, 9.535, 16.611], [1.73, 8.278, 13.283], [7.954, 3.378, 16.437], [9.009, 3.14, 14.284], [0.1, 8.362, 16.382], [5.561, 1.012, 18.032]]}, "structure_after_r2SCAN": {"cell_angstrom": [10.5, 10.5, 29.0], "elements": "O Si Si O O O Si O O O O Si O Si Si O Si Si O O O Si Si O O O O O O O O O Si O O O Si Si O O O Si O O O O Si O Si O Si O O O O Si O O Si Si O O Si Si O O Si O Si O O O Hf O O Hf O O Hf O O O Hf Hf Hf O O Hf O O Hf O O Hf O O O Hf O O O O O O Hf Hf O O O O O O O O O O O Hf Hf O O O O O O Hf Hf O O Hf O O Hf Hf Hf O O O O Hf O Hf Hf Hf Lu O Lu B O Lu B B O O O O Lu O B O O O O O", "tags": "11011110011110101111101110110111100101000000001100000110011111001001000012212211222112212211122211111112211121121222122111212212221122222111122111111111111111111111", "positions_angstrom": [[1.526, 2.608, 9.733], [2.035, 8.398, 9.42], [0.545, 3.571, 8.9], [0.212, 2.542, 12.027], [10.179, 4.372, 9.974], [8.881, 4.559, 12.072], [1.962, 5.296, 12.725], [4.433, 6.752, 5.313], [5.133, 9.379, 5.809], [7.199, 9.511, 9.609], [4.839, 5.448, 9.541], [8.73, 4.902, 10.474], [10.378, 3.031, 16.162], [8.955, 9.348, 6.95], [3.302, 7.914, 12.705], [5.259, 4.156, 5.369], [0.579, 7.774, 12.086], [9.492, 10.03, 12.377], [0.318, 0.068, 13.048], [7.297, 4.283, 9.946], [3.884, 7.072, 16.211], [8.358, 6.497, 8.203], [3.585, 10.488, 10.945], [2.653, 5.476, 14.334], [2.429, 3.91, 11.93], [4.256, 7.725, 7.751], [8.759, 6.417, 9.801], [0.679, 6.178, 12.138], [6.817, 6.023, 8.127], [0.698, 4.374, 13.706], [9.634, 8.367, 12.42], [4.366, 7.631, 13.92], [6.174, 0.3, 9.402], [9.848, 2.943, 7.926], [9.446, 10.3, 8.164], [3.829, 9.267, 12.02], [4.066, 5.213, 5.747], [1.715, 2.535, 11.36], [5.896, 3.523, 7.78], [5.955, 1.586, 5.854], [10.474, 4.151, 5.636], [6.244, 3.152, 6.234], [1.408, 8.662, 7.987], [2.59, 8.597, 5.746], [10.284, 9.016, 6.024], [8.441, 7.936, 7.524], [4.025, 6.258, 14.834], [9.398, 10.53, 10.826], [6.064, 0.06, 6.468], [7.864, 3.404, 6.047], [1.165, 8.214, 6.454], [2.559, 4.74, 5.3], [1.379, 4.453, 7.803], [7.473, 1.334, 9.376], [2.678, 1.212, 11.538], [1.242, 4.994, 6.251], [0.971, 6.608, 6.282], [2.636, 6.872, 9.417], [9.929, 3.646, 12.95], [8.515, 0.044, 9.501], [5.049, 0.554, 10.53], [5.136, 5.132, 14.799], [9.262, 3.897, 6.711], [3.867, 6.323, 8.54], [2.973, 9.7, 9.675], [5.434, 0.229, 7.967], [4.122, 8.143, 6.152], [1.008, 8.381, 10.658], [6.134, 4.733, 8.841], [9.126, 5.378, 7.353], [7.634, 10.082, 6.31], [3.843, 5.244, 7.346], [3.89, 2.218, 18.08], [5.587, 7.6, 21.725], [5.586, 10.323, 21.531], [0.466, 1.892, 17.884], [9.087, 7.599, 21.723], [7.339, 5.113, 23.486], [0.458, 7.52, 18.024], [7.477, 3.763, 19.346], [9.089, 10.323, 21.532], [0.336, 2.672, 23.536], [9.087, 3.82, 23.113], [9.106, 5.04, 19.472], [7.19, 2.224, 18.078], [3.836, 5.114, 23.486], [9.085, 2.349, 21.723], [3.812, 7.432, 18.263], [3.836, 7.922, 23.538], [7.336, 2.672, 23.542], [9.046, 10.237, 19.379], [0.387, 0.952, 19.809], [7.346, 6.266, 19.879], [9.088, 9.069, 23.115], [0.338, 7.922, 23.538], [0.338, 10.364, 23.489], [0.213, 8.939, 19.461], [1.954, 4.725, 19.328], [3.852, 2.171, 15.955], [5.464, 8.743, 17.79], [5.678, 6.142, 17.994], [7.346, 9.02, 19.575], [2.212, 8.627, 17.947], [0.336, 5.114, 23.486], [2.088, 3.819, 23.113], [7.359, 7.597, 18.05], [3.879, 8.923, 19.748], [8.814, 9.13, 17.571], [7.337, 10.362, 23.488], [3.905, 0.986, 19.869], [3.522, 10.275, 15.33], [9.089, 5.073, 21.529], [3.785, 3.691, 19.522], [2.088, 10.322, 21.531], [5.588, 5.074, 21.53], [5.588, 2.349, 21.726], [7.247, 1.038, 19.873], [5.588, 3.82, 23.113], [7.336, 6.485, 22.013], [3.129, 6.433, 12.092], [9.084, 6.339, 17.909], [0.354, 6.17, 19.89], [2.088, 2.348, 21.724], [2.292, 0.919, 17.973], [3.837, 2.673, 23.539], [3.837, 1.233, 22.014], [5.566, 4.81, 19.452], [7.338, 7.921, 23.54], [2.086, 5.073, 21.53], [2.087, 9.069, 23.114], [5.584, 3.579, 17.689], [0.172, 0.096, 16.829], [0.336, 6.484, 22.012], [5.588, 9.07, 23.115], [0.336, 1.234, 22.013], [2.087, 7.6, 21.722], [3.837, 10.363, 23.49], [1.975, 1.482, 14.816], [3.847, 6.17, 19.86], [2.112, 10.031, 19.428], [2.002, 6.12, 17.917], [7.336, 1.234, 22.015], [3.836, 6.485, 22.012], [5.561, 10.102, 19.437], [5.334, 8.955, 15.624], [9.202, 9.853, 15.185], [6.559, 5.113, 16.222], [3.21, 1.106, 15.362], [0.112, 3.69, 19.123], [1.131, 9.95, 14.83], [9.14, 3.139, 15.567], [8.023, 10.16, 14.536], [2.115, 3.404, 17.59], [6.946, 7.241, 16.1], [6.841, 10.225, 15.161], [8.12, 10.387, 13.169], [1.935, 3.526, 15.415], [8.979, 1.384, 18.1], [9.737, 9.488, 16.482], [1.754, 8.266, 13.236], [8.002, 3.34, 16.345], [9.012, 3.108, 14.197], [0.134, 8.314, 16.215], [5.597, 0.971, 17.886]]}, "run_times": ["melt and quench of 2 cells with the learned potential PET-MAD, 64 runs (164 atoms): 3,859 to 5,714 s each on 4 vCPUs (AMD EPYC, Intel Xeon).", "r²SCAN relaxation, 127 runs (164 atoms): 118 to 786 s each on 16 vCPUs (AMD EPYC, Intel Xeon).", "HSE06 single point, 4 runs (164 atoms): 453 to 815 s each on 16 vCPUs (AMD EPYC, Intel Xeon)."]}